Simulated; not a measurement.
{"formula": "MoRuSi", "space_group": "Pnma", "property": "orbital make-up of the electronic states", "method": {"name": "r²SCAN, with Löwdin's projections of the states", "program": "our DFT code", "known_error": "In our tests on 61 crystals, our DFT code and VASP agreed within 0.05 eV on a centre and 1 point on a share nine times in ten, but another choice of orbitals often changes a share by 10 to 60% of itself, and typically moves a centre by 0.1 eV, or by 0.3 for an early metal's d and 0.7 for a metal's p."}, "notes": ["Our DFT code projects the states on free atoms' orbitals, made orthogonal by Löwdin's method, and our own script averages over energy, so counts and shares are approximate.", "A shell's centre is the mean energy of the middle 80% of its filled states, over all its element's atoms, and its marks are the means around their 10% and 90% points. Its count includes its share of the bonds, so a formally empty shell has one too.", "Energies are from the Fermi level, and states are counted down to −12 eV, or −17 for Mo 4d and Si 3p. A shell may have gaps between its marks, so its centre is a mean and needn't be a level. Weight in a distant band can pull a mark far out, and the centre too.", "Densities of states are of both spins, and are converged to about 5%, except beside narrow peaks and in dips. Those at the Fermi level are averaged over about 0.1 eV, so beside a steep edge they take in its tail.", "The rest of the states lies in shells that aren't named, such as most elements' outer s, or in no orbital, as between the atoms. Most metals' empty p shells aren't projected on, so their neighbours' counts and shares take in part of that weight."], "structure": {"cell": {"a": 6.242, "b": 3.758, "c": 7.127}, "sites": [["Mo", "4c", 0.0228, 0.25, 0.1751], ["Ru", "4c", 0.1479, 0.25, 0.561], ["Si", "4c", 0.2682, 0.25, 0.8764]], "relaxed_in": "r²SCAN", "starting_structure": "a calculated one from the Alexandria database"}, "values": {"filled_shells": {"Mo 4d": {"electrons_per_atom": 5.2, "centre_eV": -2.71, "lower_mark_eV": -6.0, "upper_mark_eV": -0.5}, "Ru 4d": {"electrons_per_atom": 7.4, "centre_eV": -2.99, "lower_mark_eV": -5.8, "upper_mark_eV": -0.7}, "Si 3p": {"electrons_per_atom": 2.7, "centre_eV": -4.24, "lower_mark_eV": -6.2, "upper_mark_eV": -1.5}}, "states_at_the_fermi_level_per_eV_per_atom": 0.5, "mean_states_per_eV_per_atom_in_ranges_from_the_fermi_level": {"−1.5 to 0 eV": 0.88, "−0.3 to 0 eV": 0.63, "0 to 0.3 eV": 0.76, "0 to 1.5 eV": 0.72}, "shares_at_the_fermi_level_percent": {"Mo 4d": 59, "Ru 4d": 31, "Si 3p": 5, "the rest": 5}, "states_at_the_fermi_level_per_eV_per_atom_of_its_element": {"Mo 4d": 0.88, "Ru 4d": 0.47, "Si 3p": 0.076}}, "ground_state": {"method": "r²SCAN", "program": "our DFT code", "energy_above_hull_meV_per_atom": 55, "magnetic_order": "none"}, "notes_on_the_results": {"notes": ["Within 1.5 eV of the Fermi level the density of states, per eV and atom and averaged over about 0.1 eV, is highest (1.18) at −1.30 eV. It stays above half of that from −1.63 to −0.12 eV, which reaches beyond those 1.5 eV. Within 1.5 eV of the Fermi level it is lowest (0.29) at +0.95 eV."]}, "run_times": {"this_property": ["Our DFT code, r²SCAN single point with density of states (12 atoms, 300 k-points, 1,782-point k-mesh for the density of states): 23 s on 16 vCPUs (AMD EPYC)."]}}